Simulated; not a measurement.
{"formula": "C11H10Cl2N2O4", "space_group": "P-1", "property": "effective masses", "method": {"name": "r²SCAN+rVV10 without spin–orbit coupling or phonons, as the bare bands' conductivity masses, averaged over each edge's carriers at 300 K", "program": "The DFT code and BoltzTraP2 26.3.1"}, "notes": ["A carrier's mass is the harmonic mean over directions.", "The distance to the next band is the least at one k-point, among the states within 0.1 eV of the edge.", "Coordinates of k are in the reciprocal axes of the conventional cell.", "The remaining notes are on the crystal's structure and ground state.", "In a crystal of molecules, the gap in r²SCAN+rVV10 was typically 35 to 45% narrower than by G₀W₀ in our tests."], "caution": "Some of these results are doubtful; see the notes after them.", "values": {"electron_mass_mₑ": 5.5, "electron_masses_by_direction_mₑ": {"at 21° from [111]": 2.1, "at 20° from [1−1−1]": 20, "at 15° from [01−1]": 38}, "electron_density_of_states_mass_mₑ": 7.8, "effective_density_of_conduction_states_at_300_K_per_cm3": 5.5e+20, "conduction_bottom_at": "near k = (−0.36, 0.43, 0.32)", "distance_to_the_next_conduction_band_eV": 0.06, "hole_mass_mₑ": 11, "hole_masses_by_direction_mₑ": {"at 21° from [101]": 4.9, "at 19° from [11−1]": 25, "at 17° from [1−1−1]": 48}, "hole_density_of_states_mass_mₑ": 11, "effective_density_of_valence_states_at_300_K_per_cm3": 9.1e+20, "valence_top_at": "near k = (−0.23, 0.35, 0.1)", "distance_to_the_next_valence_band_eV": 0.05}, "structure": {"cell": {"a": 7.003, "b": 8.488, "c": 11.25, "alpha": 98.74, "beta": 104.86, "gamma": 104.88}, "sites": [["C", "2i", 0.0146, 0.1695, 0.4074], ["C", "2i", 0.0192, 0.304, 0.3349], ["C", "2i", 0.1393, 0.3231, 0.9317], ["C", "2i", 0.1584, 0.6156, 0.354], ["C", "2i", 0.1791, 0.4698, 0.411], ["C", "2i", 0.1807, 0.1855, 0.9749], ["C", "2i", 0.239, 0.4857, 0.0063], ["C", "2i", 0.2977, 0.7828, 0.4244], ["C", "2i", 0.3246, 0.2137, 0.0922], ["C", "2i", 0.3806, 0.5066, 0.1233], ["C", "2i", 0.4268, 0.3735, 0.1696], ["H", "2i", 0.0447, 0.261, 0.2452], ["H", "2i", 0.103, 0.0632, 0.6043], ["H", "2i", 0.0844, 0.8294, 0.2354], ["H", "2i", 0.1087, 0.0603, 0.915], ["H", "2i", 0.1381, 0.6853, 0.6922], ["H", "2i", 0.1691, 0.4942, 0.5072], ["H", "2i", 0.2084, 0.5919, 0.9723], ["H", "2i", 0.3358, 0.4602, 0.4229], ["H", "2i", 0.4605, 0.6061, 0.739], ["H", "2i", 0.4671, 0.098, 0.4344], ["O", "2i", 0.1044, 0.9803, 0.6603], ["O", "2i", 0.1098, 0.1983, 0.5205], ["O", "2i", 0.2902, 0.9127, 0.3878], ["O", "2i", 0.4338, 0.7853, 0.531], ["N", "2i", -0.0001, 0.709, 0.1877], ["N", "2i", 0.0232, 0.586, 0.243], ["Cl", "2i", 0.3848, 0.044, 0.1424], ["Cl", "2i", 0.4885, 0.2926, 0.7851]], "relaxed_in": "r²SCAN+rVV10", "starting_structure": "a measured one from the Crystallography Open Database"}, "ground_state": {"method": "r²SCAN+rVV10", "program": "dft", "energy_above_hull_meV_per_atom": 280, "magnetic_order": "none"}, "notes_on_the_results": {"notes": ["The valence band comes within 0.02 eV of its top at a point near k = (−0.36, 0.43, 0.32) too.", "HSE06 puts the conduction bottom at zone-boundary point k = (−0.5, 0.5, 0.5), so the electrons' masses may differ from these.", "The remaining notes are on the crystal's structure and ground state.", "Its volume ends 8% smaller than in the measured structure from which it began. The calculation leaves out thermal and zero-point expansion."], "on_the_method": {"known_error": "We have no test on crystals of molecules or on bands as narrow as its electrons' and holes', whose masses depend strongly on the functional, and whose real carriers often hop as small polarons."}}, "run_times": {"this_property": ["r²SCAN+rVV10 single point with band energies, 6 runs (58 atoms, 18 k-points): from 8 s (bands at 1 k-point) to 60 s (bands at 320 k-points) on 16 vCPUs (AMD EPYC), summing to 3.0 min.", "BoltzTraP2, band interpolation and Boltzmann transport (58 atoms, 4 bands, 467 irreducible k-points): 5 s on 4 vCPUs (AMD EPYC).", "Together these used 49 vCPU-minutes."]}}